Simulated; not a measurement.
{"material": "amorphous ZrO₂", "defect": "H in place of O", "method": "These results are calculated by density functional theory, in the hybrid HSE06 unless a key names another functional. The film is modelled by 6 periodic cells, with no surface, which were chosen from 12 for a low energy and a wide gap. First the learned potential PET-MAD-S 1.6 quenched them from the melt at about 70 K/ps, with springs to keep hot anions from pairing. r²SCAN then aged each by keeping whichever of over 100 local disturbances lowered it, and r²SCAN+rVV10 relaxed it to zero stress. Plain r²SCAN then relaxed its atoms once more. Each site is a random O atom of a cell. The film only relaxes about the defect, and isn't melted or annealed with it, so an impurity that was there during growth may be bonded otherwise. Our plane-wave PAW DFT code relaxed each charge at fixed volume and spin, first in r²SCAN (500 eV) from distorted starts and from the neighbouring charges' structures, and then in HSE06 (450 eV) from the best of those, at Γ. Spin–orbit coupling and zero-point motion are left out. Charged cells have Kumagai and Oba's correction, and vertical levels that of Gake et al., both in our own code, with the film's dielectric constants from perturbation theory in r²SCAN, at Γ in one to three of its cells.", "known_error": "In our tests, mostly on vacancies, H and main-group guests in oxides and nitrides, a site's thermodynamic level in HSE06 moved by 0.05 eV in VASP at the same structures (root mean square), by 0.2 in a cell four times as large, and by 0.2 with 60% more starts, which moved a mean of six sites by 0.1. Most hardly moved, and a few by 1 eV or more. Those starts moved HSE06's vertical levels by 0.4 eV, and formation energies in both HSE06 and r²SCAN by 0.2, apart from two sites in Si₃N₄. Where we compared them, HSE06's gaps of such cells lay from about 1.5 eV under measured ones (SiO₂ and AlN) to about 1 over (Nb₂O₅), so whether a level near an edge is in a real film's gap isn't settled.", "check_against_measurements": "In HSE06, eleven vertical levels in amorphous oxides were 0.9 eV from measured absorption, photoemission and detrapping energies (root mean square), which misses our bar of 0.6, though an absorption also has the attraction that these leave out. The error in a change was 1.2 eV, against 2.1 for predicting none. HSE06's thermodynamic levels in two silicate glasses failed against redox potentials in melts: under 80% of pairs were in order, and changes were worse than predicting none. A melt compensates each charge and these cells don't, and the errors follow the defect's charge, by about 1 eV for each unit.", "definitions": "A level is the Fermi level at which two relaxed charges are equal in energy, whatever barrier lies between them. A vertical level keeps the atoms of its first charge, and has no attraction between electron and hole. Each method's edges are its own highest filled and lowest empty levels of the same cell with nothing added. They can be tail states, and they and the film's own traps can lie on the miscoordinated atoms that a fast quench leaves. U is the level at which a charge gains an electron less that at which it loses one. It is given only at sites where every carrier is on or beside the defect, so its mean needn't be the difference of the mean levels. A carrier counts as spread if under about half of it lies in a sphere of 15 atoms' volume. So small a cell can't hold a shallow, hydrogen-like state. A state with no unpaired electron is spin-restricted. Each method has its own state of each charge, which is the lowest that it found, except that one with a spread carrier has to be 0.7 eV lower to count, and one with a carrier trapped elsewhere 0.5 eV. Charges that weren't tried can be lower, as the film itself can trap further carriers. A bond is any contact within 0.45 Å of the covalent radii's sum that no third atom bridges at over 80°. Formation energies have the Fermi level at the method's own valence edge, and exchange atoms with H₂ molecules and O₂ molecules. They leave out what the glass itself gained, where undoing the defect shows a gain. An atom's spin or share is that in its Voronoi cell.", "charges_tried": ["+1", "0", "−1"], "site": "1 of 6", "place_angstrom": [8.09, 4.61, 8.17], "bonds_of_the_O_that_was_there_in_r2scan": "Zr at 2.07, Zr at 2.13, Zr at 2.38, Zr at 2.46 Å", "the_host_cells_atoms_by_number_of_bonds_in_r2scan": {"O": {"2": 1, "3": 48, "4": 23}, "Zr": {"5": 1, "6": 12, "7": 23}}, "structure_before_relaxing_made_from_the_r2scan_host": {"lattice_angstrom": [[10.781, -0.243, 0.271], [-0.239, 11.402, 0.036], [0.272, 0.034, 10.858]], "positions_angstrom": {"O1": [11.08, 0.84, 10.55], "O2": [0.97, 1.37, 7.25], "O3": [10.12, 6.13, 8.56], "O4": [5.57, 4.63, 1.1], "O5": [1.54, 9.35, 1.35], "O6": [9.0, 8.12, 9.72], "O7": [5.75, 11.24, 7.45], "O8": [2.54, 5.81, 5.42], "O9": [9.94, 6.13, 0.72], "O10": [10.01, 3.56, 1.99], "O11": [0.52, 10.02, 9.43], "O12": [8.1, 4.27, 5.64], "O13": [11.04, 8.69, 3.85], "O14": [5.45, 4.95, 3.89], "O15": [10.36, 9.97, 7.36], "O16": [4.99, 7.62, 0.93], "O17": [-0.52, 7.84, 6.15], "O18": [5.62, 1.86, 1.36], "O19": [8.41, 4.07, 10.84], "O20": [6.07, 11.73, 3.92], "O21": [2.15, 5.17, 8.2], "O22": [10.06, 2.67, 4.63], "O23": [7.68, 6.67, 6.72], "O24": [0.89, 3.88, 10.21], "O25": [4.41, 1.62, 6.08], "O26": [2.54, 5.73, 0.32], "O27": [3.29, 10.88, 4.7], "O28": [9.12, -0.2, 4.6], "O29": [1.23, 0.35, 2.14], "O30": [2.76, -0.11, 10.47], "O31": [3.28, 3.02, 0.6], "O32": [5.83, 7.79, 3.59], "O33": [5.27, 1.02, 9.83], "O34": [-0.43, 5.56, 4.37], "O35": [0.93, 6.89, 2.11], "O36": [8.14, 5.87, 2.97], "O37": [4.39, 6.22, 8.71], "O38": [1.71, 8.08, 8.19], "O39": [9.53, 9.22, 1.45], "O40": [6.79, 6.54, 9.44], "O41": [3.18, 8.34, 5.77], "O42": [7.19, 1.91, 5.92], "O43": [7.02, 2.24, 8.62], "O44": [1.83, 4.36, 2.76], "O45": [7.95, 9.43, 6.35], "O46": [5.34, 3.95, 9.29], "O47": [3.11, 2.7, 8.68], "O48": [8.62, 0.52, 7.54], "O49": [9.14, 12.41, 2.06], "O50": [3.34, 8.42, 10.37], "O51": [5.46, 3.86, 6.73], "O52": [7.6, 7.27, 0.99], "O53": [1.35, 13.51, 4.16], "O54": [4.26, 8.84, 8.1], "O55": [7.71, 1.47, 0.09], "O56": [8.6, 8.17, 4.15], "O57": [2.2, 3.26, 6.22], "O58": [4.01, -0.4, 2.04], "O59": [6.9, -1.09, 1.78], "O60": [2.76, 11.06, 7.49], "O61": [4.19, 2.66, 3.62], "O62": [8.66, 10.75, 9.94], "O63": [9.89, 2.33, 8.91], "O64": [3.8, 6.16, 2.57], "O65": [6.35, 9.64, 9.93], "O66": [5.17, 6.74, 6.21], "O67": [7.3, 2.79, 3.3], "O68": [0.91, -0.24, 4.74], "O69": [3.38, 8.62, 3.16], "O70": [10.54, 3.9, 6.92], "O71": [5.75, 9.67, 5.21], "Zr72": [6.19, 6.28, 2.16], "Zr73": [4.95, 2.17, 7.93], "Zr74": [7.76, 9.18, 0.33], "Zr75": [7.16, 0.15, 9.12], "Zr76": [3.02, 6.83, 7.28], "Zr77": [8.75, 6.02, 10.06], "Zr78": [9.77, 7.43, 2.54], "Zr79": [0.27, 10.77, 0.55], "Zr80": [10.62, 0.96, 3.77], "Zr81": [2.57, 9.82, 9.11], "Zr82": [2.13, -1.22, 3.24], "Zr83": [5.73, 3.05, 4.8], "Zr84": [5.13, 9.99, 3.16], "Zr85": [10.4, 0.12, 8.64], "Zr86": [6.22, 5.5, 7.68], "Zr87": [3.86, 4.08, 2.33], "Zr88": [1.07, 3.33, 8.03], "Zr89": [9.64, 2.4, 0.26], "Zr90": [5.27, 7.92, 9.79], "Zr91": [7.38, -0.11, 5.74], "Zr92": [3.96, 6.89, 4.46], "Zr93": [7.01, 7.96, 5.35], "Zr94": [8.51, 2.8, 7.26], "Zr95": [2.76, 7.63, 1.37], "Zr96": [10.51, 8.19, 8.39], "Zr97": [3.4, 4.5, 9.7], "Zr98": [1.14, 4.1, 4.72], "Zr99": [0.68, 5.1, 1.08], "Zr100": [4.07, 1.07, 11.47], "Zr101": [4.12, 10.05, 6.43], "Zr102": [8.82, 4.11, 3.72], "Zr103": [6.63, 3.13, 10.69], "Zr104": [2.4, 1.22, 5.74], "Zr105": [7.3, 1.0, 2.21], "Zr106": [9.49, 5.68, 6.56], "Zr107": [9.9, 9.42, 5.4], "H108": [8.09, 4.61, 8.17]}}, "gap_in_hse06_ev": 5.28, "gap_in_r2scan_ev": 4.11, "levels": [{"charges": "+1/0", "above_valence_edge_in_hse06_ev": 4.67, "below_conduction_edge_in_hse06_ev": 0.61, "above_valence_edge_in_r2scan_ev": 3.82, "notes_on_hse06": ["Here the spin changes on the atoms beside the H, and hardly on the H itself."]}, {"charges": "0/−1", "above_valence_edge_in_hse06_ev": 4.92, "below_conduction_edge_in_hse06_ev": 0.36, "above_valence_edge_in_r2scan_ev": 3.98, "notes_on_hse06": ["Here the spin changes on the atoms beside the H, and hardly on the H itself."]}], "vertical_levels": [{"from_charge": "0", "to_charge": "+1", "above_valence_edge_in_hse06_ev": 3.8, "below_conduction_edge_in_hse06_ev": 1.48}, {"from_charge": "−1", "to_charge": "0", "above_valence_edge_in_hse06_ev": 4.34, "below_conduction_edge_in_hse06_ev": 0.94}], "u_by_charge_in_hse06_ev": {"0": 0.25}, "states_in_hse06": [{"charge": "+1", "unpaired_electrons": 0, "lowest_of_the_charges_tried_at_fermi_levels": "below 4.67 eV", "formation_energy_in_hse06_ev": 0.62, "formation_energy_in_r2scan_ev": 1.63, "correction_included_in_hse06_ev": 0.03, "bonds_of_the_added_H": "Zr at 2.05, Zr at 2.15, Zr at 2.42 Å", "unpaired_electrons_tried_in_either_method": [0], "starts": {"HSE06": 1, "r²SCAN": 6}, "largest_force_ev_per_angstrom": 0.029, "relaxed_positions_of_atoms_that_moved_over_0.15_angstrom": {"O3": [9.92, 6.14, 8.57], "O19": [8.4, 4.15, 10.67], "Zr77": [8.74, 6.16, 10.23], "H108": [8.0, 4.52, 8.02]}}, {"charge": "0", "unpaired_electrons": 1, "carriers": "on or beside the defect", "lowest_of_the_charges_tried_at_fermi_levels": "above 4.67 eV and below 4.92 eV", "formation_energy_in_hse06_ev": 5.28, "formation_energy_in_r2scan_ev": 5.45, "bonds_of_the_added_H": "Zr at 2.01, Zr at 2.12, Zr at 2.32 Å", "atoms_with_most_spin": [{"atom": "Zr94", "spin": 0.51, "from_the_added_atom_angstrom": 2.0, "bonds": "H at 2.01, O at 2.09, O at 2.14, O at 2.19, O at 2.28, O at 2.33, O at 2.43 Å"}, {"atom": "H108", "spin": 0.1}], "unpaired_electrons_tried_in_either_method": [1], "starts": {"HSE06": 1, "r²SCAN": 8}, "largest_force_ev_per_angstrom": 0.041, "relaxed_positions_of_atoms_that_moved_over_0.15_angstrom": {"O3": [9.97, 6.15, 8.58], "O19": [8.4, 4.16, 10.67], "Zr77": [8.76, 6.17, 10.22], "H108": [8.08, 4.61, 8.01]}}, {"charge": "−1", "unpaired_electrons": 0, "carriers": "on or beside the defect", "lowest_of_the_charges_tried_at_fermi_levels": "above 4.92 eV", "formation_energy_in_hse06_ev": 10.2, "formation_energy_in_r2scan_ev": 9.43, "correction_included_in_hse06_ev": 0.11, "bonds_of_the_added_H": "Zr at 2.05, Zr at 2.15, Zr at 2.38 Å", "other_minima": [{"uncorrected_energy_over_this_in_hse06_ev": -0.13, "unpaired_electrons": 2, "carriers": "some trapped elsewhere in the film"}], "unpaired_electrons_tried_in_either_method": [0, 2], "starts": {"HSE06": 2, "r²SCAN": 14}, "largest_force_ev_per_angstrom": 0.026, "relaxed_positions_of_atoms_that_moved_over_0.15_angstrom": {"O40": [6.86, 6.39, 9.65], "O52": [7.72, 7.36, 1.12], "Zr77": [8.8, 6.13, 10.23], "Zr86": [6.24, 5.65, 7.79], "Zr90": [5.35, 7.9, 9.65]}}]}